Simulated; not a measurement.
{"formula": "AgIr(SO4)2", "space_group": "C2/m", "property": "Seebeck coefficient against doping and temperature", "of": {"carriers": "holes"}, "method": {"name": "Boltzmann equation at a constant relaxation time, on HSE06's bands with spin–orbit coupling, as our own script fitted them to its levels and r²SCAN's", "program": "The DFT code and BoltzTraP2 26.3.1", "known_error": "In our only tests with gaps over 1 eV in r²SCAN, on three oxides and TiCoSb, whose gaps reach 2.2 eV, it fell short of all 14 measured coefficients, typically by a third."}, "notes": ["BoltzTraP2 interpolated the bands from 617 k-points that symmetry leaves distinct, and misses further points near the edges by about 1 meV.", "Each mass is that of one parabolic band with as many holes and the same conductivity or Seebeck coefficient.", "While one sign of carrier conducts, the coefficient depends on how the relaxation time changes with energy, and not on its length. The second set of values has scattering in proportion to the density of states, which in doped crystals missed measurements by more, nearly always falling short, and sometimes had the wrong sign.", "The highest power factor is sought among the dopings of 10¹⁷ to 10²¹ per cm³ that give the coefficient the carriers' own sign, and leave the Fermi level within 0.5 eV of the gap.", "Doping only moves the Fermi level in the static crystal's bands, which is crude at 10²¹ per cm³. Phonon drag and polarons are left out, and whether the crystal can be so doped or so heated isn't calculated.", "The remaining notes are on the crystal's structure and ground state.", "r²SCAN puts Cu's and Ag's filled d levels too high, so such a compound's gap is typically 0.8 to 1.5 eV too narrow, and can close."], "caution": "Some of these results are doubtful; see the notes after them.", "structure": {"cell": {"a": 7.971, "b": 5.164, "c": 7.334, "beta": 93.21}, "sites": [["Ag", "2a", 0, 0, 0], ["Ir", "2c", 0, 0, 0.5], ["S", "4i", 0.3666, 0, 0.7143], ["O", "4i", 0.2544, 0, 0.5464], ["O", "4i", 0.2884, 0, 0.8865], ["O", "8j", 0.0209, 0.2643, 0.2932]], "relaxed_in": "r²SCAN", "starting_structure": "a calculated one, made by putting other elements into a structure from the Materials Project or the Crystallography Open Database and relaxing it with the learned potential PET-OMat"}, "values": {"net_doping_per_cm3": [1e+18, 1e+19, 1e+20, 1e+21], "seebeck_coefficient_microvolt_per_K": {"300 K": [734, 536, 338, 142], "600 K": [778, 579, 380, 179], "900 K": [792, 594, 395, 192]}, "seebeck_coefficient_with_scattering_by_density_of_states_microvolt_per_K": {"300 K": [722, 524, 326, 139], "600 K": [779, 581, 382, 183], "900 K": [794, 596, 397, 194]}, "seebeck_coefficient_by_axis_microvolt_per_K": {"best conducting": {"300 K": [743, 544, 346, 151], "600 K": [785, 586, 388, 185], "900 K": [797, 598, 400, 196]}, "second": {"300 K": [695, 497, 297, 87], "600 K": [724, 525, 326, 116], "900 K": [742, 543, 344, 137]}, "third": {"300 K": [810, 612, 411, 187], "600 K": [861, 663, 464, 266], "900 K": [897, 699, 500, 301]}}, "conductivity_over_relaxation_time_1e18_per_ohm_m_s": {"300 K": [0.0073, 0.073, 0.73, 6.7], "600 K": [0.0059, 0.058, 0.58, 5.4], "900 K": [0.0047, 0.047, 0.47, 4.3]}, "conductivity_over_relaxation_time_by_axis_1e18_per_ohm_m_s": {"best conducting": {"300 K": [0.018, 0.18, 1.8, 17], "600 K": [0.015, 0.15, 1.5, 15], "900 K": [0.013, 0.13, 1.3, 12]}, "second": {"300 K": [0.0039, 0.039, 0.38, 2.9], "600 K": [0.0021, 0.021, 0.21, 1.6], "900 K": [0.0013, 0.013, 0.13, 1.1]}, "third": {"300 K": [4e-05, 0.0004, 0.0041, 0.052], "600 K": [5.6e-05, 0.00056, 0.0056, 0.059], "900 K": [7e-05, 0.0007, 0.007, 0.074]}}, "fermi_level_below_the_valence_band_top_eV": {"300 K": [-0.17, -0.11, -0.05, 0.02], "600 K": [-0.38, -0.26, -0.14, -0.01], "900 K": [-0.61, -0.43, -0.25, -0.06]}, "conductivity_mass_in_electron_masses": {"300 K": [3.9, 3.9, 3.9, 4.2], "600 K": [4.8, 4.8, 4.9, 5.2], "900 K": [6.0, 6.0, 6.0, 6.5]}, "seebeck_mass_in_electron_masses": {"300 K": [6.5, 6.5, 6.4, 5.6], "600 K": [4.5, 4.5, 4.5, 4.0], "900 K": [3.4, 3.4, 3.3, 3.0]}, "highest_power_factor_over_relaxation_time_1e10_W_per_m_K2_s": {"300 K": 14, "600 K": 17, "900 K": 16}, "doping_at_that_power_factor_per_cm3": {"300 K": 7e+20, "600 K": 9e+20, "900 K": 9e+20}, "seebeck_coefficient_at_that_power_factor_microvolt_per_K": {"300 K": 177, "600 K": 192, "900 K": 199}, "gap_of_these_bands_eV": 3.64}, "ground_state": {"method": "r²SCAN", "program": "dft", "energy_above_hull_meV_per_atom": 0, "magnetic_order": "none"}, "notes_on_the_results": {"notes": ["The bands are r²SCAN's, corrected by a fit to HSE06's own levels at 46 k-points. Near the edges the fit misses a point that is left out of it by about 1 meV, on average.", "The bands have a gap of 3.64 eV, against a gap of 2.17 eV in r²SCAN with spin–orbit coupling.", "Within 0.3 eV of their top, the valence bands have maxima at the zone-boundary point k = (0.5, 0.5, 0) (one valley). Here k is in the reciprocal axes of the conventional cell. Valleys with a barrier of under 15 meV between them count as one.", "The values without an axis are for grains of all orientations side by side. In so low a symmetry the axes are the conductivity's principal ones, which are found anew at each doping and temperature. It can conduct under 5% as well along the third as it does at best, so the coefficient there is of little use."]}, "run_times": {"this_property": ["r²SCAN+SOC single point with band energies, 8 runs (12 atoms, 64 k-points): from 8 s (bands at 12 k-points) to 26 s (bands at 146 k-points) on 16 vCPUs (AMD EPYC), summing to 2.2 min.", "Gaussian-process model of a hybrid's correction to the bands, 3 runs: 2 s each on 4 vCPUs, summing to 6 s.", "HSE06+SOC single point with band energies, 2 runs (12 atoms, 30 k-points, light settings): 55 s (bands at 19 k-points) and 62 s (bands at 15 k-points) on 16 vCPUs (AMD EPYC).", "BoltzTraP2, band interpolation and Boltzmann transport (12 atoms, 7 bands, 617 irreducible k-points): 8 s on 4 vCPUs (Intel Xeon).", "BoltzTraP2, band interpolation and search for valleys (12 atoms, 7 bands, 617 irreducible k-points): 5 s on 4 vCPUs (Intel Xeon).", "Together these used 68 vCPU-minutes."]}}